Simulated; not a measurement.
{"formula": "CaNi4In2", "space_group": "I4/mcm", "property": "electric field gradients and quadrupole couplings", "method": {"name": "r²SCAN", "program": "our DFT code", "known_error": "In our tests on 74 crystals, 83 quadrupole couplings of various elements lay typically 10% from the measured ones, and within 25% four times in five, though small ones can be far off."}, "notes": ["The gradients are for atoms at rest. Vzz is the tensor's principal value of largest size. A coupling is the size of eQVzz/h, for the isotope's tabulated quadrupole moment Q (Stone, IAEA, INDC(NDS)-0833, 2021).", "Spin–orbit coupling is left out, which can move the gradients at and beside In. In our tests it moved some heavy elements' by next to nothing, and Bi's in Bi₂Se₃ by over half.", "The gradient at Ni is less sure than the known error says. In our repeats of gradients over 0.3 × 10²¹ V/m² that passed our other checks, our DFT code's and VASP's sizes differed by over a quarter at 17 of 48 sites of Ni and 12 of 44 of Ir, against 4% of all others."], "caution": "Some of these results are doubtful; see the notes after them.", "structure": {"cell": {"a": 7.626, "c": 7.894}, "sites": [["Ca", "4a", 0, 0, 0.25], ["Ni", "16l", 0.1354, 0.6354, 0.1671], ["In", "8h", 0.3379, 0.8379, 0]], "relaxed_in": "r²SCAN", "starting_structure": "a calculated one, made by putting other elements into a structure from the Materials Project or the Crystallography Open Database and relaxing it with the learned potential PET-OMat"}, "values": {"sites": {"Ca": {"Vzz_1e21_V_per_m2": 4.59, "asymmetry": 0.0, "isotope": "43Ca", "quadrupole_coupling_size_MHz": 4.52, "highest_NQR_line_MHz": 0.97}, "Ni": {"Vzz_1e21_V_per_m2": -1.47, "asymmetry": 0.57, "isotope": "61Ni", "quadrupole_coupling_size_MHz": 5.75, "highest_NQR_line_MHz": 3.02}, "In": {"Vzz_1e21_V_per_m2": 12.5, "asymmetry": 0.24, "Vzz_axis": "at right angles to c", "isotope": "115In", "quadrupole_coupling_size_MHz": 233, "highest_NQR_line_MHz": 38.7}}}, "ground_state": {"method": "r²SCAN", "program": "our DFT code", "energy_above_hull_meV_per_atom": 51, "magnetic_order": "none"}, "notes_on_the_results": {"notes": ["By Löwdin's projections, In's p orbital along the axis of Vzz holds 0.83 electrons, and the two across it 0.89 each on average. These counts move charge from anions to cations, so they compare only between sites with like neighbours, and to about 0.03 electron. In our tests an imbalance of under 0.2 electron followed the gradient poorly.", "At Ca and Ni, a coarser mesh of k-points may change the gradient by up to a quarter, or by 0.04 × 10²¹ V/m² where it is small."]}, "run_times": {"this_property": ["Our DFT code, r²SCAN single point with electric field gradients (14 atoms, 864 k-points): 16 s on 16 vCPUs (AMD EPYC).", "Our DFT code, r²SCAN single point with electric field gradients (14 atoms, 8×8×8 k-mesh): 30 s on 4 vCPUs (AMD EPYC).", "Our DFT code, r²SCAN single point (14 atoms, 8×8×8 k-mesh): 34 s on 4 vCPUs (AMD EPYC).", "Together these used 8.5 vCPU-minutes."]}}